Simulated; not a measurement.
{"title": "The residual resistivity of Al3Sc (L12) with Ti on sites of Sc, 2.9 for each 100 of all its sites, which is 12% of its Sc sites", "composition, at.%": {"Sc": 22.1, "Al": 75.0, "Ti": 2.9}, "the perfect crystal": "Al3Sc (L12), Pm-3m (221)", "series": ["The residual resistivity of Al3Sc (L12) with Ti on sites of Sc", "The residual resistivity of Al3Sc (L12) with defects, about 3 for each 100 of all the crystal's sites", "The residual resistivity of aluminides with Ti on sites of the other element, about 3 for each 100 of all the crystal's sites"], "method": "The Kubo–Greenwood formula, summed by our own script on the levels and velocities of plane-wave PAW DFT in VASP 6.6.1, in r²SCAN, PBEsol and LDA, all on structures that PBEsol relaxed at 400 eV on 2×2×2 k-points. Each method has one self-consistent run on each cell, on 8 other inequivalent k-points, at 400 eV, with a Gaussian smearing of 0.1 eV and the PBE PAW datasets Al, Sc_sv and Ti_pv. The runs have no spin, and no moments were tried. A periodic cell conducts perfectly by itself, so each one's conductivity, as a mean over directions, was summed with an added scattering rate η of 0.1 to 0.5 eV (a Lorentzian's half width), and fitted to 1/(ρ + aη) + cη. The result is the cells' mean ρ, and the extrapolation is our own. The atoms are at rest, so it leaves out phonons, as well as grain boundaries, surfaces, spin–orbit coupling and localisation beyond the cell.", "structures found by": "Three supercells of different shapes each had 52 Sc and 156 Al sites. In each, 6 random Sc atoms were replaced by Ti. Each cell was shaken and relaxed on the learned potential PET-MAD, and PBEsol then relaxed its atoms and its cell. The disorder is frozen in, and wasn't annealed. We didn't calculate whether the crystal would hold so much, or would hold it in this form, so a real film may instead have other defects, clusters or a second phase.", "our tests": "We compared about 680 of our results with about 3 defects for each 100 sites, in PBEsol, with the dilute limit by another method and program, which they needn't match exactly. In hosts with ample carriers, about 530 defects with no spin gave a median of 0.99 times that limit, with four fifths between 0.78 and 1.22 times, and all between 0.3 and 2.5. Another 70 weak scatterers, whose limit is under 5 µΩ·cm, gave 0.8 to 2.3 times, and 34 that were run with spin 0.2 to 1.9. In semimetals and other hosts with few carriers, 46 gave 0.1 to 3.3 times. That leaves out the cases that we call unresolved and ten whose guests lay in another place, and no larger amount was compared. The functionals share these errors, so their spread is no bound on them.", "lab check": "This method narrowly passed its lab check on crystals. r²SCAN (or PBEsol, for three with moments) was off by a factor of 1.32 on average, where our limit for passing is 1.35, against the measured residual resistivities of 21 crystals with 2 to 26% of vacancies or solutes. It gave 0.6 to 1.3 times the measured value, but 3.5 times for one nitride whose perfect crystal is unstable. It put in the right order all ten pairs that differ only in amount, and whose measured values differ by over 20%. None had interstitials or exchanged atoms, and none was of NiAl, TiN, Ru, Mo, Rh or Ir.", "doubts": ["Some of these results are doubtful; see the notes after them."], "results": {"r²SCAN": {"the residual resistivity, in µΩ·cm": 6.6, "the same from each cell alone, µΩ·cm": [8.9, 5.6, 5.2], "the same from η of 0.2 to 0.6 eV, µΩ·cm": 8.3, "the same for the perfect crystal, which should give zero, µΩ·cm": 0.2, "states at the Fermi level, per eV and atom": 0.3, "the perfect crystal's states there": 0.29}, "PBEsol": {"the residual resistivity, in µΩ·cm": 6.6, "the same from each cell alone, µΩ·cm": [8.7, 5.8, 5.2], "the same from η of 0.2 to 0.6 eV, µΩ·cm": 8.5, "the same for the perfect crystal, which should give zero, µΩ·cm": 0.3, "states at the Fermi level, per eV and atom": 0.33, "the perfect crystal's states there": 0.31}, "LDA": {"the residual resistivity, in µΩ·cm": 6.5, "the same from each cell alone, µΩ·cm": [8.5, 5.7, 5.1], "the same from η of 0.2 to 0.6 eV, µΩ·cm": 8.5, "the same for the perfect crystal, which should give zero, µΩ·cm": 0.3, "states at the Fermi level, per eV and atom": 0.33, "the perfect crystal's states there": 0.31}}, "the methods' range, as % of their mean": 2, "the resistivity over the number of defects for each 100 of all the sites, µΩ·cm": {"r²SCAN": 2.3, "PBEsol": 2.3, "LDA": 2.3}, "each element's rough share of the states at the Fermi level within the atoms' spheres, in r²SCAN, %": {"Sc": 59, "Al": 26, "Ti": 14}, "the relaxed cells, in PBEsol": {"density, g/cm³": 3.14, "the perfect crystal's density, g/cm³": 3.09, "swelling over the perfect crystal with as many sites, % by volume (unsure by 0.5 points or more)": -1.4, "the largest principal strain of any cell against the perfect crystal, at equal volumes, % (unsure by up to 2 points)": 0.1, "rms move of the atoms from their sites, Å": 0.03, "shortest and typical distance from an atom of the first element to the nearest of the second, Å": {"Ti–Ti": [4.04, 5.1], "Ti–Sc": [4.03, 4.05], "Ti–Al": [2.81, 2.82], "Sc–Sc": [4.01, 4.04], "Sc–Al": [2.85, 2.86], "Al–Al": [2.79, 2.86]}}, "the first cell": {"vectors, Å": [[0.0, 8.121, -12.181], [-0.001, 12.182, 8.121], [16.207, -0.001, -0.001]], "atoms, Å": [["Al", 16.2, 10.15, -10.14], ["Al", 2.02, 8.11, -10.15], ["Al", 2.02, 2.04, -0.02], ["Al", 0.01, 6.06, -2.07], ["Al", 2.03, 4.07, -2.09], ["Al", 2.05, 6.07, -4.06], ["Al", 16.2, 6.09, 2.02], ["Al", 2.03, 4.06, 2.03], ["Al", 2.02, 6.09, -0.03], ["Al", 16.21, 10.15, -6.09], ["Al", 2.05, 8.1, -6.06], ["Al", 2.02, 10.14, -8.11], ["Al", 16.21, 10.15, -2.03], ["Al", 2.05, 8.11, -2.07], ["Al", 2.05, 10.13, -4.06], ["Al", 16.2, 10.15, 2.02], ["Al", 2.02, 8.12, 2.02], ["Al", 2.02, 10.15, -0.01], ["Al", 16.2, 10.13, 6.11], ["Al", 1.99, 16.24, -6.07], ["Al", 2.01, 10.15, 4.07], ["Al", 16.2, 14.23, -6.06], ["Al", 2.02, 12.18, -6.08], ["Al", 2.02, 14.21, -8.11], ["Al", 16.2, 14.23, -2.05], ["Al", 2.02, 12.18, -2.03], ["Al", 1.99, 14.24, -4.06], ["Al", 0.01, 14.24, 2.06], ["Al", 2.02, 12.19, 2.03], ["Al", 2.03, 14.22, 0.01], ["Al", 0.01, 2.06, -2.06], ["Al", 2.02, 12.19, 6.09], ["Al", 2.02, 14.26, 4.06], ["Al", 16.21, 18.25, -2.05], ["Al", 2.0, 16.24, -2.05], ["Al", 1.99, 18.25, -4.06], ["Al", 0.02, 6.06, -6.06], ["Al", 2.03, 4.07, -6.04], ["Al", 2.02, 6.08, -8.1], ["Al", 4.05, 10.15, -10.15], ["Al", 6.07, 8.12, -10.15], ["Al", 6.07, 2.04, -0.01], ["Al", 4.04, 6.09, -2.09], ["Al", 6.05, 4.07, -2.06], ["Al", 6.03, 6.09, -4.06], ["Al", 4.05, 6.09, 2.03], ["Al", 6.07, 4.06, 2.03], ["Al", 6.07, 6.09, -0.02], ["Al", 4.05, 10.12, -6.06], ["Al", 6.05, 8.11, -6.06], ["Al", 6.07, 10.14, -8.11], ["Al", 4.05, 10.12, -2.06], ["Al", 6.05, 8.11, -2.06], ["Al", 6.05, 10.13, -4.06], ["Al", 4.05, 10.15, 2.03], ["Al", 6.08, 8.12, 2.03], ["Al", 6.07, 10.15, -0.01], ["Al", 4.04, 10.15, 6.09], ["Al", 6.08, 16.24, -6.09], ["Al", 6.08, 10.15, 4.06], ["Al", 4.04, 14.21, -6.09], ["Al", 6.07, 12.17, -6.08], ["Al", 6.07, 6.09, 4.06], ["Al", 4.04, 14.22, -2.03], ["Al", 6.07, 12.17, -2.03], ["Al", 6.08, 14.21, -4.06], ["Al", 4.04, 14.24, 2.06], ["Al", 6.07, 12.19, 2.03], ["Al", 6.06, 14.22, 0.01], ["Al", 4.04, 2.06, -2.06], ["Al", 6.07, 12.19, 6.09], ["Al", 6.05, 14.24, 4.06], ["Al", 4.04, 18.27, -2.03], ["Al", 6.07, 16.24, -2.02], ["Al", 6.08, 18.28, -4.06], ["Al", 4.04, 6.09, -6.04], ["Al", 6.04, 4.07, -6.06], ["Al", 6.07, 6.09, -8.1], ["Al", 8.11, 10.15, -10.15], ["Al", 10.13, 8.13, -10.15], ["Al", 10.13, 2.04, 0.01], ["Al", 8.09, 6.09, -2.04], ["Al", 10.13, 4.06, -2.03], ["Al", 10.14, 6.09, -4.06], ["Al", 8.11, 6.09, 2.03], ["Al", 10.16, 4.06, 2.05], ["Al", 10.13, 6.09, 0.01], ["Al", 8.1, 10.15, -6.09], ["Al", 10.14, 8.13, -6.09], ["Al", 10.16, 10.18, -8.12], ["Al", 8.1, 10.15, -2.03], ["Al", 10.14, 8.13, -2.03], ["Al", 10.14, 10.16, -4.06], ["Al", 8.11, 10.15, 2.03], ["Al", 10.14, 8.12, 2.03], ["Al", 10.16, 10.17, 0.0], ["Al", 8.11, 10.15, 6.09], ["Al", 10.14, 16.24, -6.09], ["Al", 10.14, 10.16, 4.05], ["Al", 8.11, 14.21, -6.09], ["Al", 10.16, 12.18, -6.11], ["Al", 10.16, 14.19, -8.12], ["Al", 8.11, 14.21, -2.03], ["Al", 10.16, 12.18, -2.0], ["Al", 10.13, 14.2, -4.06], ["Al", 8.1, 14.21, 2.03], ["Al", 10.16, 12.18, 2.01], ["Al", 10.16, 14.19, 0.0], ["Al", 8.09, 2.03, -2.04], ["Al", 10.13, 12.18, 6.09], ["Al", 10.13, 14.21, 4.05], ["Al", 8.1, 18.27, -2.02], ["Al", 10.13, 16.23, -2.02], ["Al", 10.14, 18.27, -4.06], ["Al", 8.09, 6.09, -6.09], ["Al", 10.13, 16.23, 2.03], ["Al", 10.13, 6.09, -8.12], ["Al", 12.16, 10.18, -10.13], ["Al", 14.19, 8.12, -10.15], ["Al", 14.19, 2.04, 0.0], ["Al", 12.16, 6.09, -2.04], ["Al", 14.21, 4.06, -2.06], ["Al", 14.21, 6.07, -4.06], ["Al", 12.16, 6.06, 2.05], ["Al", 14.16, 4.06, 2.06], ["Al", 14.19, 6.08, 0.0], ["Al", 12.16, 10.18, -6.11], ["Al", 14.19, 8.12, -6.09], ["Al", 14.16, 10.17, -8.12], ["Al", 12.16, 10.18, -2.0], ["Al", 14.18, 8.12, -2.03], ["Al", 14.18, 10.16, -4.06], ["Al", 12.16, 10.18, 2.0], ["Al", 14.18, 8.12, 2.02], ["Al", 14.16, 10.18, 0.0], ["Al", 12.17, 10.15, 6.1], ["Al", 14.2, 16.24, -6.07], ["Al", 14.18, 10.15, 4.06], ["Al", 12.16, 14.19, -6.12], ["Al", 14.16, 12.19, -6.11], ["Al", 14.16, 14.19, -8.12], ["Al", 12.16, 14.19, -2.0], ["Al", 14.16, 12.19, -2.0], ["Al", 14.2, 14.23, -4.06], ["Al", 12.16, 14.19, 2.0], ["Al", 14.17, 12.19, 2.01], ["Al", 14.17, 14.19, 0.0], ["Al", 12.17, 2.03, -2.03], ["Al", 14.19, 12.18, 6.09], ["Al", 14.21, 14.23, 4.05], ["Al", 12.17, 18.27, -2.03], ["Al", 14.21, 16.24, -2.05], ["Al", 14.21, 18.25, -4.06], ["Al", 12.17, 6.09, -6.09], ["Al", 14.21, 4.05, -6.07], ["Al", 14.2, 6.08, -8.12], ["Sc", 0.0, 0.02, -0.01], ["Sc", 0.0, 4.06, 0.0], ["Sc", 0.01, 8.11, -8.11], ["Sc", 16.2, 8.13, -4.06], ["Sc", 0.0, 8.11, -0.02], ["Sc", 16.19, 8.12, 4.05], ["Sc", 0.01, 12.19, -8.11], ["Sc", 16.2, 12.17, -4.06], ["Sc", 0.01, 12.2, 0.0], ["Sc", 16.21, 12.18, 4.06], ["Sc", 0.0, 16.24, 0.01], ["Sc", 4.04, 12.18, 8.11], ["Sc", 4.04, 4.07, -0.02], ["Sc", 4.04, 8.11, -8.11], ["Sc", 4.04, 8.11, -0.01], ["Sc", 4.04, 8.12, 4.07], ["Sc", 4.05, 12.17, -8.11], ["Sc", 4.04, 12.19, -4.06], ["Sc", 4.04, 12.19, 0.0], ["Sc", 4.04, 12.18, 4.06], ["Sc", 4.05, 16.24, -4.06], ["Sc", 4.03, 16.25, 0.01], ["Sc", 8.1, 0.01, 0.0], ["Sc", 8.1, 4.06, -4.07], ["Sc", 8.1, 4.06, -0.01], ["Sc", 8.1, 8.13, -8.11], ["Sc", 8.11, 8.12, -4.06], ["Sc", 8.1, 8.12, -0.01], ["Sc", 8.12, 8.12, 4.06], ["Sc", 8.1, 12.18, -8.12], ["Sc", 8.11, 12.17, -4.06], ["Sc", 8.09, 12.18, 0.0], ["Sc", 8.1, 12.19, 4.05], ["Sc", 8.11, 16.24, -4.06], ["Sc", 8.1, 16.24, 0.01], ["Sc", 12.17, 8.13, -12.17], ["Sc", 12.16, 4.05, -4.07], ["Sc", 12.17, 4.06, -0.01], ["Sc", 12.17, 8.11, -8.12], ["Sc", 12.17, 8.13, -4.06], ["Sc", 12.16, 8.11, 0.0], ["Sc", 12.17, 8.13, 4.06], ["Sc", 12.17, 12.19, -4.06], ["Sc", 12.17, 12.19, 4.06], ["Sc", 12.15, 16.22, -4.06], ["Sc", 12.18, 16.24, 0.0], ["Ti", 16.2, 4.06, -4.07], ["Ti", 16.2, 16.23, -4.06], ["Ti", 4.05, 4.06, -4.06], ["Ti", 4.04, 8.12, -4.06], ["Ti", 12.16, 12.19, -8.12], ["Ti", 12.17, 12.19, 0.0]]}, "notes_on_the_results": {"doubts": ["In r²SCAN, PBEsol and LDA the cells differ so much that the value is over 15% unsure.", "In r²SCAN, PBEsol and LDA a higher range of η moves the value by over 20%."]}, "run_times": ["relaxations with the learned potential PET-MAD, and not DFT, 4 runs (208 atoms): 37 to 47 s each on 4 vCPUs (AMD EPYC, Intel Xeon).", "PBEsol relaxation, in VASP, 4 runs (208 atoms): 578 to 1,238 s each on 32 vCPUs (AMD EPYC).", "r²SCAN single point with optical matrix elements, in VASP, 6 runs (208 atoms): 1,644 to 5,293 s each on 32 vCPUs (AMD EPYC).", "PBEsol single point with optical matrix elements, in VASP, 6 runs (208 atoms): 1,026 to 2,181 s each on 32 vCPUs (AMD EPYC, Intel Xeon).", "LDA single point with optical matrix elements, in VASP, 6 runs (208 atoms): 1,251 to 2,604 s each on 32 vCPUs (AMD EPYC, Intel Xeon)."]}